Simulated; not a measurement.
{"formula": "Ca3MnP3", "space_group": "Imm2", "property": "magnetic moments under pressure", "method": {"name": "r²SCAN, from cells of slightly less and more volume with the shape and atoms relaxed, at 0 K", "program": "dft", "known_error": "In our tests of r²SCAN on three strongly magnetic metals, the net moment's fall with pressure was within 12% of the measured one in two of them, but three times too small in YFe₂, and in 29 crystals whose d ln m/d ln V was 1 or more, another meta-GGA found no magnetic order in half, and typically differed by a factor of two in the rest."}, "notes": ["The remaining notes are on the crystal's structure and ground state.", "r²SCAN can give a metal moments that are too large, or that the real one lacks, and can choose the wrong order."], "structure": {"cell": {"a": 4.204, "b": 12.749, "c": 6.049}, "sites": [["Ca", "2a", 0, 0, 0], ["Ca", "4d", 0, 0.3049, 0.1362], ["Mn", "2b", 0, 0.5, 0.8473], ["P", "2a", 0, 0, 0.5331], ["P", "4d", 0, 0.3488, 0.6211]], "relaxed_in": "r²SCAN", "starting_structure": "a calculated one from the Open Quantum Materials Database"}, "values": {"log_moment_slope_with_log_volume": 0.28, "hydrostatic_bulk_modulus_GPa": 57.7}, "ground_state": {"method": "r²SCAN", "program": "dft", "energy_above_hull_meV_per_atom": 89, "magnetic_order": "ferromagnetic"}, "notes_on_the_results": {"notes": ["With 2% less and more volume (steps of 0.02 in ln V), and the shape and atoms relaxed, in the same magnetic order, the pressure changes by +1.20 and −1.11 GPa, which is a bulk modulus of 57.7 GPa. Each 1% of volume changes a by 0.31%, b by 0.37% and c by 0.32%.", "The integral of the spin density's size, which is 0.66 μB per atom, changes by −0.55% when squeezed and by +0.58% when stretched, so d ln m/d ln V is 0.28. The net moment doesn't change."]}, "run_times": {"this_property": ["r²SCAN relaxation in a fixed cell, 8 runs (7 atoms, 540 k-points, spin-polarised): from 17 s (1 step) to 37 s (4 steps) on 16 vCPUs (AMD EPYC), summing to 3.3 min."]}}